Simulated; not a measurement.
{"formula": "Ni2CoMn3(PO4)6", "space_group": "P1", "property": "electric field gradients and quadrupole couplings", "method": {"name": "r²SCAN+U (U = 2.4 eV on Ni, 2.3 eV on Co and 1.7 eV on Mn)", "program": "our DFT code", "known_error": "In our tests on 74 crystals, none a known magnet or with a U, 83 quadrupole couplings lay typically 10% from the measured ones, but small ones can be far off, and in four salts with nearly degenerate d orbitals Fe's Mössbauer splittings were mostly 1.6 to 3 times too large."}, "notes": ["The gradients are for atoms at rest. Vzz is the tensor's principal value of largest size. A coupling is the size of eQVzz/h, for the isotope's tabulated quadrupole moment Q (Stone, IAEA, INDC(NDS)-0833, 2021). A site's number counts its element's sites in the structure's order.", "The gradients are those of the magnetic state, whose order, uneven filling of the orbitals or slight distortion can give a site a gradient or an asymmetry that the structure's symmetry forbids. Where it makes a site's atoms differ, the largest is given. An NQR line leaves out the hyperfine field of that order, which would split it.", "The remaining notes are on the crystal's structure and ground state.", "In our tests on oxides, the gap in r²SCAN with a U missed measured ones by 0.5 eV on average, and was about as often too wide as too narrow.", "r²SCAN+U can choose the wrong magnetic order, or give one to a crystal that really has none.", "With a U, an order of the d orbitals can distort a crystal far more than it really does."], "caution": "Some of these results are doubtful; see the notes after them.", "values": {"sites": {"Ni1": {"Vzz_1e21_V_per_m2": -2.32, "asymmetry": 0.27, "isotope": "61Ni", "quadrupole_coupling_size_MHz": 9.07, "highest_NQR_line_MHz": 4.59}, "Ni2": {"Vzz_1e21_V_per_m2": 2.24, "asymmetry": 0.28, "isotope": "61Ni", "quadrupole_coupling_size_MHz": 8.78, "highest_NQR_line_MHz": 4.45}, "Co": {"Vzz_1e21_V_per_m2": 17.9, "asymmetry": 0.95, "Vzz_axis": "at 22° to its shortest bond (to O)", "isotope": "59Co", "quadrupole_coupling_size_MHz": 182, "highest_NQR_line_MHz": 35.1}, "Mn1": {"Vzz_1e21_V_per_m2": 8.81, "asymmetry": 0.82, "isotope": "55Mn", "quadrupole_coupling_size_MHz": 70.3, "highest_NQR_line_MHz": 19.1}, "Mn2": {"Vzz_1e21_V_per_m2": -1.79, "asymmetry": 0.64, "isotope": "55Mn", "quadrupole_coupling_size_MHz": 14.3, "highest_NQR_line_MHz": 4.02}, "Mn3": {"Vzz_1e21_V_per_m2": 1.51, "asymmetry": 0.45, "isotope": "55Mn", "quadrupole_coupling_size_MHz": 12.0, "highest_NQR_line_MHz": 3.48}, "P1": {"Vzz_1e21_V_per_m2": -1.62, "asymmetry": 0.95}, "P2": {"Vzz_1e21_V_per_m2": 1.98, "asymmetry": 0.85}, "P3": {"Vzz_1e21_V_per_m2": 2.18, "asymmetry": 0.46}, "P4": {"Vzz_1e21_V_per_m2": 2.4, "asymmetry": 0.8}, "P5": {"Vzz_1e21_V_per_m2": 1.8, "asymmetry": 0.32}, "P6": {"Vzz_1e21_V_per_m2": -2.56, "asymmetry": 0.84}, "O1": {"Vzz_1e21_V_per_m2": -10.4, "asymmetry": 0.96, "isotope": "17O", "quadrupole_coupling_size_MHz": 6.45, "highest_NQR_line_MHz": 1.72}, "O2": {"Vzz_1e21_V_per_m2": -10.9, "asymmetry": 0.87, "isotope": "17O", "quadrupole_coupling_size_MHz": 6.76, "highest_NQR_line_MHz": 1.83}, "O3": {"Vzz_1e21_V_per_m2": 10.2, "asymmetry": 0.04, "isotope": "17O", "quadrupole_coupling_size_MHz": 6.34, "highest_NQR_line_MHz": 1.9}, "O4": {"Vzz_1e21_V_per_m2": 11.4, "asymmetry": 0.2, "isotope": "17O", "quadrupole_coupling_size_MHz": 7.05, "highest_NQR_line_MHz": 2.1}, "O5": {"Vzz_1e21_V_per_m2": 9.92, "asymmetry": 0.79, "isotope": "17O", "quadrupole_coupling_size_MHz": 6.14, "highest_NQR_line_MHz": 1.68}, "O6": {"Vzz_1e21_V_per_m2": 10.3, "asymmetry": 0.6, "isotope": "17O", "quadrupole_coupling_size_MHz": 6.36, "highest_NQR_line_MHz": 1.8}, "O7": {"Vzz_1e21_V_per_m2": 10.2, "asymmetry": 0.04, "isotope": "17O", "quadrupole_coupling_size_MHz": 6.29, "highest_NQR_line_MHz": 1.89}, "O8": {"Vzz_1e21_V_per_m2": 10.4, "asymmetry": 0.18, "isotope": "17O", "quadrupole_coupling_size_MHz": 6.44, "highest_NQR_line_MHz": 1.92}, "O9": {"Vzz_1e21_V_per_m2": -11.0, "asymmetry": 0.85, "isotope": "17O", "quadrupole_coupling_size_MHz": 6.78, "highest_NQR_line_MHz": 1.84}, "O10": {"Vzz_1e21_V_per_m2": 9.68, "asymmetry": 0.83, "isotope": "17O", "quadrupole_coupling_size_MHz": 5.99, "highest_NQR_line_MHz": 1.63}, "O11": {"Vzz_1e21_V_per_m2": 12.4, "asymmetry": 0.24, "isotope": "17O", "quadrupole_coupling_size_MHz": 7.69, "highest_NQR_line_MHz": 2.28}, "O12": {"Vzz_1e21_V_per_m2": 10.3, "asymmetry": 0.2, "isotope": "17O", "quadrupole_coupling_size_MHz": 6.37, "highest_NQR_line_MHz": 1.9}, "O13": {"Vzz_1e21_V_per_m2": -11.1, "asymmetry": 0.81, "isotope": "17O", "quadrupole_coupling_size_MHz": 6.86, "highest_NQR_line_MHz": 1.87}, "O14": {"Vzz_1e21_V_per_m2": 9.77, "asymmetry": 0.82, "isotope": "17O", "quadrupole_coupling_size_MHz": 6.05, "highest_NQR_line_MHz": 1.65}, "O15": {"Vzz_1e21_V_per_m2": 12.6, "asymmetry": 0.22, "isotope": "17O", "quadrupole_coupling_size_MHz": 7.81, "highest_NQR_line_MHz": 2.32}, "O16": {"Vzz_1e21_V_per_m2": 12.6, "asymmetry": 0.19, "isotope": "17O", "quadrupole_coupling_size_MHz": 7.8, "highest_NQR_line_MHz": 2.32}, "O17": {"Vzz_1e21_V_per_m2": -11.1, "asymmetry": 0.82, "isotope": "17O", "quadrupole_coupling_size_MHz": 6.86, "highest_NQR_line_MHz": 1.87}, "O18": {"Vzz_1e21_V_per_m2": -10.8, "asymmetry": 0.84, "isotope": "17O", "quadrupole_coupling_size_MHz": 6.67, "highest_NQR_line_MHz": 1.81}, "O19": {"Vzz_1e21_V_per_m2": 12.4, "asymmetry": 0.25, "isotope": "17O", "quadrupole_coupling_size_MHz": 7.67, "highest_NQR_line_MHz": 2.27}, "O20": {"Vzz_1e21_V_per_m2": 12.4, "asymmetry": 0.23, "isotope": "17O", "quadrupole_coupling_size_MHz": 7.65, "highest_NQR_line_MHz": 2.27}, "O21": {"Vzz_1e21_V_per_m2": 9.97, "asymmetry": 0.89, "isotope": "17O", "quadrupole_coupling_size_MHz": 6.17, "highest_NQR_line_MHz": 1.66}, "O22": {"Vzz_1e21_V_per_m2": -10.8, "asymmetry": 0.82, "isotope": "17O", "quadrupole_coupling_size_MHz": 6.69, "highest_NQR_line_MHz": 1.82}, "O23": {"Vzz_1e21_V_per_m2": 9.47, "asymmetry": 0.18, "isotope": "17O", "quadrupole_coupling_size_MHz": 5.86, "highest_NQR_line_MHz": 1.75}, "O24": {"Vzz_1e21_V_per_m2": 12.7, "asymmetry": 0.22, "isotope": "17O", "quadrupole_coupling_size_MHz": 7.86, "highest_NQR_line_MHz": 2.34}}}, "structure": {"cell": {"a": 8.248, "b": 8.295, "c": 8.396, "alpha": 60.53, "beta": 61.13, "gamma": 61.46}, "sites": [["Ni", "1a", 0, 0, 0], ["Ni", "1a", 0.4972, 0.4987, 0.5013], ["Co", "1a", 0.3549, 0.3556, 0.3614], ["Mn", "1a", 0.1351, 0.1434, 0.1457], ["Mn", "1a", 0.6388, 0.6434, 0.6418], ["Mn", "1a", 0.8564, 0.8579, 0.8614], ["P", "1a", 0.0392, 0.7524, 0.4655], ["P", "1a", 0.2487, 0.5429, 0.9585], ["P", "1a", 0.4591, 0.037, 0.7494], ["P", "1a", 0.5432, 0.9554, 0.2499], ["P", "1a", 0.7459, 0.4609, 0.0402], ["P", "1a", 0.9498, 0.2523, 0.5506], ["O", "1a", 0.0463, 0.9198, 0.2663], ["O", "1a", 0.0835, 0.7445, 0.9386], ["O", "1a", 0.1127, 0.3133, 0.5181], ["O", "1a", 0.1899, 0.379, 0.991], ["O", "1a", 0.2387, 0.5942, 0.4495], ["O", "1a", 0.2603, 0.0426, 0.9065], ["O", "1a", 0.308, 0.5128, 0.1166], ["O", "1a", 0.3823, 0.9846, 0.1919], ["O", "1a", 0.4096, 0.5656, 0.7554], ["O", "1a", 0.4504, 0.2386, 0.5897], ["O", "1a", 0.507, 0.8826, 0.6703], ["O", "1a", 0.5142, 0.1156, 0.3067], ["O", "1a", 0.5631, 0.7515, 0.4158], ["O", "1a", 0.5862, 0.4483, 0.2389], ["O", "1a", 0.6175, 0.9915, 0.8251], ["O", "1a", 0.6736, 0.5088, 0.881], ["O", "1a", 0.7465, 0.934, 0.0865], ["O", "1a", 0.747, 0.4147, 0.5741], ["O", "1a", 0.8219, 0.6175, 0.9994], ["O", "1a", 0.8807, 0.68, 0.5035], ["O", "1a", 0.9071, 0.2617, 0.0492], ["O", "1a", 0.9344, 0.0852, 0.7518], ["O", "1a", 0.9766, 0.1964, 0.3937], ["O", "1a", 0.9955, 0.8205, 0.625]], "relaxed_in": "r²SCAN+U (U = 2.4 eV on Ni, 2.3 eV on Co and 1.7 eV on Mn)", "starting_structure": "a calculated one from the Materials Project"}, "ground_state": {"method": "r²SCAN+U", "program": "our DFT code", "energy_above_hull_meV_per_atom": 40, "magnetic_order": "ferrimagnetic", "kind_of_order_is_decided_in_this_method": false}, "notes_on_the_results": {"notes": ["By Löwdin's projections, Co's d orbitals hold 6.79 electrons, and dxy + dx²−y² − (dxz + dyz)/2 − dz² is +0.66, with z along the axis of Vzz. These counts move charge from anions to cations, so they compare only between sites with like neighbours, and to about 0.03 electron. A positive imbalance makes Vzz more positive, but uneven p orbitals, which aren't counted, often outweigh it.", "The gradient at Ni1 and Ni2 is less sure than the known error says. In our repeats of gradients over 0.3 × 10²¹ V/m² that passed our other checks, our DFT code's and VASP's sizes differed by over a quarter at 17 of 48 sites of Ni and 12 of 44 of Ir, against 4% of all others.", "Where the asymmetry is near 1, Vzz's sign and axis say little.", "The remaining notes are on the crystal's structure and ground state.", "The crystal's relaxation began in space group R3 with 36 atoms in the primitive cell, and didn't keep that symmetry.", "The electrons with a U may settle in several states, and this is the lowest that a search found in this cell."]}, "run_times": {"this_property": ["Our DFT code, r²SCAN+U single point with electric field gradients (36 atoms, 144 k-points, spin-polarised): 5.2 min on 16 vCPUs (AMD EPYC).", "Our DFT code, r²SCAN+U single point (36 atoms, 144 k-points, spin-polarised): 5.5 min on 16 vCPUs (AMD EPYC).", "Together these used 2.8 vCPU-hours."]}}